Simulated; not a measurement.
{"formula": "MgIn2Se4", "space_group": "P-42m", "property": "refractive index and optical absorption", "method": {"name": "r²SCAN+rVV10 by independent particles, moved to HSE06's gap, without excitons, local fields, phonons or spin–orbit coupling", "program": "dft", "known_error": "In our tests on 54 crystals with direct gaps over 1.2 eV, it missed the refractive index measured below the gap by 3% on average, while Abbe numbers were about a quarter too high, and absorption near the edge was often only half the measured."}, "notes": ["The onsets share the error of HSE06's gap. In our tests on 150 semiconductors to which it gave 1 to 4 eV, HSE06 missed the measured gap by 0.3 eV on average, and was up to about 1 eV too narrow in ionic ones.", "The remaining notes are on the crystal's structure and ground state.", "The gap in r²SCAN+rVV10 is typically 20 to 30% too narrow, by our tests."], "caution": "Some of these results are doubtful; see the notes after them.", "structure": {"cell": {"a": 5.782, "c": 5.879}, "sites": [["Mg", "1a", 0, 0, 0], ["In", "2f", 0.5, 0, 0.5], ["Se", "4n", 0.2686, 0.2686, 0.2279]], "relaxed_in": "r²SCAN+rVV10", "starting_structure": "a calculated one from the Alexandria database"}, "values": {"refractive_index_at_long_wavelengths": 2.46, "electronic_permittivity": 6.07, "refractive_index_at_589_nm": 2.76, "refractive_index_at_589_nm_by_polarisation": {"across c": 2.77, "along c": 2.74}, "birefringence_at_long_wavelengths": 0.031, "birefringence_at_589_nm": 0.033, "abbe_number": null, "onset_of_direct_absorption_at_1_per_μm_eV": 2.11, "onset_above_band_gap_eV": 0.05, "onset_of_direct_absorption_at_10_per_μm_eV": 3.17, "direct_absorption_at_589_nm_per_μm": 0.95, "efficiency_of_an_ideal_solar_cell_0.5_μm_thick_by_direct_absorption_percent": 19.5}, "ground_state": {"method": "r²SCAN+rVV10", "program": "dft", "energy_above_hull_meV_per_atom": 13, "magnetic_order": "none"}, "notes_on_the_results": {"notes": ["Every transition is moved up by 0.47 eV, which makes the least direct gap 2.06 eV, as in HSE06. That is also its band gap.", "The transition across r²SCAN+rVV10's least direct gap, at Γ, is allowed: its Kane energy 2|p|²/m is 4.81 eV, as a mean over polarisations (7.2 across c and 0.00 along c). That is summed over the 2 transitions within about 0.03 eV of the lowest.", "Some polarisation reaches 1 per μm at 2.09 eV, and at 2.28 eV all of them do, a spread of 0.19 eV. By axis, it is first reached at 2.09 eV across c and 2.28 eV along c.", "Up to 9 eV, the mean ε₂, smoothed by 0.1 eV, has peaks of 10 at 6.1 eV and 8.3 at 7.3 eV.", "Light of 589 nm lies above the direct gap, so the index there is the real part of a complex one, which we haven't tested and which can change fast with the wavelength. The mean index rises by 0.1493 from 656 to 486 nm, for an Abbe number of 11.8, which doesn't count, since the crystal absorbs at or near those wavelengths.", "Sunlight (AM1.5G) offers 13.3 mA/cm² above the band gap of 2.06 eV, of which a film 500 nm thick on a mirror, with no reflection at its front, absorbs 12.0. With only the radiative loss of a perfect absorber with that gap, a film's efficiency would be 19.5%.", "Spin–orbit coupling, which is left out, narrows the least direct gap by 0.13 eV, and may move the onsets by as much.", "The remaining notes are on the crystal's structure and ground state.", "The crystal lies 13 meV per atom above another structure of this formula, one from the Materials Project in space group P-1."]}, "run_times": {"this_property": ["HSE06 single point with band energies (7 atoms, 54 k-points, bands at 3 k-points): 17 s on 16 vCPUs (Intel Xeon).", "r²SCAN+rVV10 single point with independent-particle optics (7 atoms, 5×5×5 k-mesh, 86 bands, k·p interpolation between the k-points): 32 s on 4 vCPUs (AMD EPYC).", "r²SCAN+rVV10 single point with independent-particle optics (7 atoms, 5×5×5 k-mesh, 1 k-point for the optics, 14 empty bands): 15 s on 4 vCPUs (AMD EPYC).", "Together these used 7.7 vCPU-minutes."]}}